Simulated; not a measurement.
{"material": "amorphous Zr₂Al₂O₇", "defect": "La in place of Zr", "method": "These results are calculated by density functional theory, in the hybrid HSE06 unless a key names another functional. The film is modelled by 6 periodic cells, with no surface, which were chosen from 8 for a low energy and a wide gap. First the learned potential PET-MAD-S 1.6 quenched them from the melt at about 60 K/ps, with springs to keep hot anions from pairing. r²SCAN then aged each by keeping whichever of over 100 local disturbances lowered it, and r²SCAN+rVV10 relaxed it to zero stress. Plain r²SCAN then relaxed its atoms once more. Each site is a random Zr atom of a cell. The film only relaxes about the defect, and isn't melted or annealed with it, so an impurity that was there during growth may be bonded otherwise. Our plane-wave PAW DFT code relaxed each charge at fixed volume and spin, first in r²SCAN (500 eV) from distorted starts and from the neighbouring charges' structures, and then in HSE06 (450 eV) from the best of those, at Γ. Spin–orbit coupling and zero-point motion are left out. Charged cells have Kumagai and Oba's correction, and vertical levels that of Gake et al., both in our own code, with the film's dielectric constants from perturbation theory in r²SCAN, at Γ in one to three of its cells.", "known_error": "In our tests, mostly on vacancies, H and main-group guests in oxides and nitrides, a site's thermodynamic level in HSE06 moved by 0.05 eV in VASP at the same structures (root mean square), by 0.2 in a cell four times as large, and by 0.2 with 60% more starts, which moved a mean of six sites by 0.1. Most hardly moved, and a few by 1 eV or more. Those starts moved HSE06's vertical levels by 0.4 eV, and formation energies in both HSE06 and r²SCAN by 0.2, apart from two sites in Si₃N₄. Where we compared them, HSE06's gaps of such cells lay from about 1.5 eV under measured ones (SiO₂ and AlN) to about 1 over (Nb₂O₅), so whether a level near an edge is in a real film's gap isn't settled.", "check_against_measurements": "In HSE06, eleven vertical levels in amorphous oxides were 0.9 eV from measured absorption, photoemission and detrapping energies (root mean square), which misses our bar of 0.6, though an absorption also has the attraction that these leave out. The error in a change was 1.2 eV, against 2.1 for predicting none. HSE06's thermodynamic levels in two silicate glasses failed against redox potentials in melts: under 80% of pairs were in order, and changes were worse than predicting none. A melt compensates each charge and these cells don't, and the errors follow the defect's charge, by about 1 eV for each unit.", "definitions": "A level is the Fermi level at which two relaxed charges are equal in energy, whatever barrier lies between them. A vertical level keeps the atoms of its first charge, and has no attraction between electron and hole. Each method's edges are its own highest filled and lowest empty levels of the same cell with nothing added. They can be tail states, and they and the film's own traps can lie on the miscoordinated atoms that a fast quench leaves. U is the level at which a charge gains an electron less that at which it loses one. It is given only at sites where every carrier is on or beside the defect, and the spin on the La changes in both steps with no bond between anions made or broken, so its mean needn't be the difference of the mean levels. A carrier counts as spread if under about half of it lies in a sphere of 15 atoms' volume. So small a cell can't hold a shallow, hydrogen-like state. A state with no unpaired electron is spin-restricted. Each method has its own state of each charge, which is the lowest that it found, except that one with a spread carrier has to be 0.7 eV lower to count, and one with a carrier trapped elsewhere 0.5 eV. Charges that weren't tried can be lower, as the film itself can trap further carriers. A bond is any contact within 0.45 Å of the covalent radii's sum that no third atom bridges at over 80°. Formation energies have the Fermi level at the method's own valence edge, and exchange atoms with double hcp La and ω-Zr. They leave out what the glass itself gained, where undoing the defect shows a gain. If the La held all the change, its formal valence would be the charge plus 4. An atom's spin or share is that in its Voronoi cell.", "charges_tried": ["0", "−1"], "site": "1 of 6", "place_angstrom": [3.67, 9.29, 3.45], "bonds_of_the_Zr_that_was_there_in_r2scan": "O at 2.02, O at 2.04, O at 2.08, O at 2.19, O at 2.23, O at 2.40, O at 2.62, O at 2.64 Å", "the_host_cells_atoms_by_number_of_bonds_in_r2scan": {"Al": {"4": 6, "5": 12, "6": 2}, "O": {"3": 49, "4": 20, "5": 1}, "Zr": {"5": 1, "6": 5, "7": 11, "8": 3}}, "structure_before_relaxing_made_from_the_r2scan_host": {"lattice_angstrom": [[10.687, 0.014, -0.02], [0.013, 10.925, -0.003], [-0.019, -0.003, 10.468]], "positions_angstrom": {"Al1": [6.76, 8.61, 7.38], "Al2": [6.93, 5.65, 7.02], "Al3": [1.57, 10.05, 5.78], "Al4": [-0.47, 3.11, 3.59], "Al5": [4.49, 10.68, 9.73], "Al6": [6.2, 10.56, 2.06], "Al7": [4.22, 9.47, 6.69], "Al8": [9.28, 9.75, 7.52], "Al9": [1.66, 5.19, 5.63], "Al10": [7.29, 9.53, 4.71], "Al11": [7.59, 9.87, 10.31], "Al12": [4.49, 6.7, 8.56], "Al13": [7.41, 6.09, 4.16], "Al14": [9.52, 4.32, 1.08], "Al15": [3.92, 2.64, 0.07], "Al16": [1.07, 5.98, 2.55], "Al17": [9.47, 0.79, 5.26], "Al18": [6.32, 3.26, 4.87], "Al19": [4.49, 6.58, 5.16], "Al20": [0.92, 8.93, 2.6], "O21": [3.4, 10.61, 5.44], "O22": [5.0, 8.1, 7.64], "O23": [8.96, 2.8, 2.08], "O24": [4.42, 8.3, 1.84], "O25": [9.03, 2.48, 4.87], "O26": [7.28, 6.44, 2.33], "O27": [1.85, 5.67, 0.85], "O28": [8.64, 0.37, 6.73], "O29": [8.76, 5.89, 5.44], "O30": [1.59, 9.46, 4.12], "O31": [7.3, 7.07, 8.02], "O32": [1.84, 4.18, 7.26], "O33": [-0.1, 4.56, 2.58], "O34": [3.35, 9.39, 9.82], "O35": [4.6, 3.74, 5.22], "O36": [5.9, 10.43, 0.28], "O37": [7.5, 9.87, 8.48], "O38": [0.56, 0.66, 5.73], "O39": [7.86, 1.96, 8.69], "O40": [0.34, 3.85, 5.24], "O41": [8.67, 10.65, 4.12], "O42": [4.57, 6.05, 3.49], "O43": [3.37, 0.95, -0.08], "O44": [6.15, 1.55, 5.48], "O45": [7.76, 4.23, 10.83], "O46": [3.23, 2.04, 6.56], "O47": [9.56, 6.17, 0.76], "O48": [4.72, 6.81, 10.28], "O49": [3.39, 5.73, 6.22], "O50": [5.83, 9.82, 3.61], "O51": [10.38, 10.58, 8.75], "O52": [10.85, 1.46, 3.15], "O53": [6.22, 6.38, 5.51], "O54": [2.86, 2.98, 1.46], "O55": [1.32, 1.43, 8.67], "O56": [3.83, 11.28, 2.9], "O57": [-0.14, 3.57, 10.28], "O58": [8.04, 7.96, 3.96], "O59": [2.02, 7.59, 2.29], "O60": [8.65, 0.41, 0.11], "O61": [5.28, 2.63, 3.27], "O62": [5.44, 5.22, 8.05], "O63": [10.5, 7.3, 3.24], "O64": [6.11, 9.84, 6.15], "O65": [4.06, 8.25, 5.14], "O66": [10.73, 9.19, 6.3], "O67": [0.7, 6.62, 6.08], "O68": [2.1, 5.26, 3.86], "O69": [5.67, 2.58, 10.62], "O70": [5.45, 2.52, 7.94], "O71": [8.13, 8.13, -0.07], "O72": [1.08, 8.46, 9.91], "O73": [8.28, 4.87, 8.16], "O74": [7.13, 3.94, 6.31], "O75": [0.46, 0.96, 0.63], "O76": [10.11, 9.51, 1.95], "O77": [4.85, 10.79, 8.02], "O78": [7.09, 1.13, 2.26], "O79": [2.7, 6.63, 8.82], "O80": [5.02, 4.55, 1.55], "O81": [10.09, 2.78, 7.62], "O82": [0.17, 5.92, 8.7], "O83": [8.25, 8.75, 6.21], "O84": [7.69, 9.65, 1.75], "O85": [3.33, 3.76, 9.31], "O86": [1.99, 10.05, 1.59], "O87": [2.6, 2.41, 3.89], "O88": [2.4, 9.23, 7.21], "O89": [7.17, 4.32, 3.7], "O90": [9.74, 8.08, 8.17], "Zr91": [3.94, 3.85, 7.23], "Zr92": [2.01, 1.23, 2.18], "Zr93": [6.78, 3.53, 9.09], "Zr94": [1.47, 4.69, 9.6], "Zr95": [6.59, 0.8, 7.35], "Zr96": [9.14, 0.49, 2.08], "Zr97": [9.2, 3.98, 6.33], "Zr98": [3.71, 4.08, 3.12], "Zr99": [9.92, 1.6, 9.38], "Zr100": [9.8, 7.68, 5.22], "Zr101": [2.82, 7.72, 0.36], "Zr102": [8.96, 6.59, 9.25], "Zr103": [1.26, 2.2, 6.86], "Zr104": [5.43, 6.49, 1.69], "Zr105": [4.16, 1.43, 4.74], "Zr106": [1.51, 10.52, 9.91], "Zr107": [8.81, 7.86, 1.89], "Zr108": [6.8, 3.1, 1.9], "Zr109": [1.06, 7.73, 7.9], "La110": [3.67, 9.29, 3.45]}}, "gap_in_hse06_ev": 5.54, "gap_in_r2scan_ev": 4.32, "levels": [{"charges": "0/−1", "above_valence_edge_in_hse06_ev": 0.89, "below_conduction_edge_in_hse06_ev": 4.66, "above_valence_edge_in_r2scan_ev": 0.24, "notes_on_hse06": ["Here the spin changes on the atoms beside the La, and hardly on the La itself."]}], "vertical_levels": [{"from_charge": "0", "to_charge": "−1", "above_valence_edge_in_hse06_ev": 2.77, "below_conduction_edge_in_hse06_ev": 2.77}], "states_in_hse06": [{"charge": "0", "unpaired_electrons": 1, "carriers": "on or beside the defect", "lowest_of_the_charges_tried_at_fermi_levels": "below 0.89 eV", "formation_energy_in_r2scan_ev": 3.03, "bonds_of_the_added_La": "O at 2.25, O at 2.36, O at 2.45, O at 2.46, O at 2.52, O at 2.54, O at 2.62, O at 2.67, O at 2.75 Å", "atoms_with_most_spin": [{"atom": "O65", "spin": 0.62, "from_the_added_atom_angstrom": 2.4, "bonds": "Al at 1.88, Al at 2.01, La at 2.36 Å"}, {"atom": "O49", "spin": 0.31, "from_the_added_atom_angstrom": 4.1, "bonds": "Al at 1.77, Al at 1.93, Zr at 2.42 Å"}], "other_minima": [{"uncorrected_energy_over_this_in_hse06_ev": -0.3, "unpaired_electrons": 1, "carriers": "some trapped elsewhere in the film"}, {"uncorrected_energy_over_this_in_hse06_ev": 0.34, "unpaired_electrons": 1}], "unpaired_electrons_tried_in_either_method": [1], "starts": {"HSE06": 5, "r²SCAN": 10}, "largest_force_ev_per_angstrom": 0.022, "relaxed_positions_of_atoms_that_moved_over_0.15_angstrom": {"Al6": [6.04, 10.65, 2.16], "Al7": [4.15, 9.46, 6.9], "Al19": [4.6, 6.2, 5.17], "O21": [3.29, 10.45, 5.42], "O22": [5.0, 8.19, 7.91], "O24": [4.49, 8.22, 1.5], "O30": [1.1, 8.96, 4.43], "O35": [4.69, 4.28, 5.21], "O42": [4.5, 6.33, 3.41], "O46": [3.32, 2.13, 6.3], "O48": [4.64, 6.49, 10.23], "O49": [3.29, 5.93, 6.33], "O50": [5.93, 9.8, 3.73], "O52": [10.89, 1.49, 2.96], "O55": [1.43, 1.44, 8.4], "O56": [4.27, 11.28, 2.64], "O59": [1.94, 7.59, 2.15], "O61": [5.29, 2.71, 3.43], "O63": [10.44, 7.19, 3.14], "O65": [3.99, 7.91, 5.62], "O66": [10.67, 9.16, 6.53], "O71": [7.97, 8.1, 0.0], "O75": [0.7, 0.88, 0.4], "O80": [5.09, 4.54, 1.71], "O86": [2.0, 10.14, 2.21], "O87": [2.73, 2.23, 3.79], "O88": [2.3, 9.4, 7.42], "O90": [9.66, 8.14, 8.4], "Zr92": [2.06, 1.17, 2.04], "Zr100": [9.94, 7.78, 5.14], "Zr103": [1.3, 2.23, 6.62], "Zr105": [4.29, 1.13, 4.54], "Zr106": [1.63, 10.59, 9.52], "Zr109": [0.93, 7.74, 7.99], "La110": [3.68, 8.87, 3.49]}}, {"charge": "−1", "unpaired_electrons": 0, "lowest_of_the_charges_tried_at_fermi_levels": "above 0.89 eV", "formation_energy_in_r2scan_ev": 3.27, "correction_included_in_hse06_ev": 0.03, "bonds_of_the_added_La": "O at 2.24, O at 2.28, O at 2.37, O at 2.42, O at 2.55, O at 2.60, O at 2.63, O at 2.72, O at 3.04 Å", "other_minima": [{"uncorrected_energy_over_this_in_hse06_ev": 0.12, "unpaired_electrons": 0}], "unpaired_electrons_tried_in_either_method": [0], "starts": {"HSE06": 2, "r²SCAN": 7}, "largest_force_ev_per_angstrom": 0.016, "relaxed_positions_of_atoms_that_moved_over_0.15_angstrom": {"O22": [5.05, 8.16, 7.82], "O24": [4.49, 8.16, 1.55], "O30": [1.17, 9.19, 4.29], "O48": [4.7, 6.52, 10.24], "O65": [4.09, 8.16, 5.46], "O66": [10.71, 9.19, 6.47], "O71": [8.0, 8.06, -0.04], "O86": [1.9, 10.16, 1.7], "O90": [9.7, 8.12, 8.33], "Zr100": [9.93, 7.78, 5.13], "La110": [3.67, 9.09, 3.46]}}]}